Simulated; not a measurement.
{"material": "amorphous Co₆₂Zr₁₇Fe₁₄Ni₇", "nominal_atomic_percent": {"Co": 62.0, "Fe": 14.0, "Ni": 7.0, "Zr": 17.0}, "how_its_cells_were_made": "The learned potential PET-OMat-S 1.0 cooled 4 melts of about 100 atoms (starting temperature 1600 to 1900 K) at 13 to 15 K/ps, with its pressure corrected to DFT's, to 45% of their starting temperature, and then to 300 K in a few ps. VASP, in r²SCAN at one k-point, with collinear spin from a ferromagnetic start, then relaxed each glass's atoms and volume at 0 K. So fast a quench leaves more disorder than a real glass has, and the composition may really crystallise or unmix.", "cell": "Number 3 of 4. One cell's values scatter about the glass's.", "atoms_in_the_cell": {"Co": 62, "Fe": 14, "Ni": 7, "Zr": 17}, "structure": {"method": "A learned potential's quench, relaxed in r²SCAN by VASP.", "cubic_cell_side_angstrom": 10.893, "positions_angstrom": {"Co": [[7.64, 1.97, 2.31], [1.61, 8.89, 8.25], [7.77, 9.92, 6.9], [8.4, 4.63, 6.13], [8.7, 9.5, 4.72], [0.2, 9.25, 1.1], [3.29, 3.97, 9.69], [3.41, 5.89, 0.49], [9.84, 0.05, 6.54], [4.24, 10.84, 3.22], [5.56, 0.8, 6.88], [3.39, 6.43, 8.83], [2.52, 9.69, 1.88], [9.84, 8.55, 8.1], [6.58, 0.96, 0.17], [5.21, 1.72, 1.9], [0.66, 0.08, 8.12], [1.84, 7.94, 10.37], [3.46, 2.35, 3.73], [6.79, 5.42, 7.87], [3.23, 8.28, 6.62], [1.5, 7.02, 4.8], [4.0, 8.17, 0.48], [3.36, 10.53, 7.56], [4.01, 3.2, 5.84], [0.67, 0.6, 1.75], [4.08, 3.72, 1.26], [3.94, 8.74, 9.11], [10.33, 5.79, 5.44], [3.61, 0.5, 5.47], [10.68, 4.0, 6.98], [7.7, 1.39, 7.67], [10.67, 8.7, 5.98], [5.3, 4.96, 10.26], [5.73, 3.57, 3.21], [6.73, 8.08, 1.18], [1.58, 10.08, 5.95], [8.8, 8.65, 0.01], [7.69, 7.86, 8.88], [1.4, 2.43, 9.0], [4.16, 7.17, 4.52], [4.62, 4.59, 7.73], [2.88, 1.3, 1.73], [7.23, 7.85, 3.55], [9.26, 9.3, 2.49], [1.4, 4.49, 5.27], [8.42, 3.63, 8.17], [10.07, 3.65, 4.46], [1.91, 0.37, 3.78], [0.01, 1.13, 10.46], [1.46, 5.58, 10.08], [9.3, 5.92, 7.98], [7.59, 0.69, 5.26], [10.84, 9.56, 9.85], [5.02, 0.22, 9.19], [6.47, 3.51, 0.82], [7.73, 3.12, 4.33], [2.85, 9.07, 4.23], [9.16, 0.24, 1.06], [3.56, 1.99, 7.94], [10.19, 2.71, 1.96], [0.5, 9.35, 3.61]], "Fe": [[2.21, 4.16, 7.64], [5.17, 7.09, 7.28], [5.88, 9.27, 7.96], [5.62, 1.52, 4.47], [3.25, 5.78, 6.17], [9.15, 2.29, 6.13], [10.42, 7.03, 10.05], [4.74, 8.51, 2.66], [8.36, 4.2, 2.15], [5.65, 7.18, 9.84], [4.64, 10.49, 0.8], [1.15, 2.68, 3.42], [10.6, 4.29, 9.25], [6.52, 3.03, 6.4]], "Ni": [[9.98, 7.49, 4.04], [0.29, 5.14, 3.02], [8.26, 5.64, 3.99], [10.31, 4.92, 0.67], [3.96, 1.87, 10.58], [10.07, 1.9, 8.29], [6.28, 9.46, 10.34]], "Zr": [[1.49, 3.34, 0.69], [5.8, 5.95, 1.96], [5.88, 5.36, 5.16], [9.83, 0.82, 3.81], [6.91, 10.42, 2.51], [8.07, 7.39, 6.21], [9.15, 6.86, 1.83], [5.57, 9.4, 5.24], [3.14, 4.95, 3.4], [8.41, 10.61, 9.35], [8.77, 2.59, 10.67], [5.99, 2.77, 9.11], [0.91, 6.56, 7.53], [1.29, 1.88, 6.13], [1.57, 7.24, 2.05], [7.9, 5.53, 10.27], [2.33, 10.79, 10.24]]}}, "density": {"method": "The volume that VASP's r²SCAN gave after the learned potential's quench.", "known_error": "Against 31 measured amorphous metals it was 3% high on average, and its root-mean-square error in a change was 9%.", "g_per_cm3": 8.22}}